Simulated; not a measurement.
{"formula": "Ti2VRu", "space_group": "P4/mmm", "property": "magnetocrystalline anisotropy and orbital moments", "method": {"name": "r²SCAN with spin–orbit coupling, in the projected form, by second variation, summed by tetrahedra", "program": "dft", "known_error": "On 20 ferromagnetic metals in our tests, given their measured structures and orders, it had the measured easy direction for 16 and the anisotropy constant within a factor of two for 10, but another order can reverse its sign. r²SCAN has no unique form for spins that can tilt. On 60 random magnets with small cells, in the DFT code but with smearing, older PAW data and coarser k-meshes, the spin–orbit part in its multicollinear form, which we trust less, differed from the projected form's by a median of 21%, and had the other sign for 6. In the projected form, second variation came within 10% of self-consistent runs for 56 of the 58 of those that had both."}, "notes": ["In the calculated order, spins are opposed in all of the V–V pairs at 3.11 Å and in none at 4.40 Å. The real crystal's pattern can be another.", "The anisotropy is for 0 K, and includes the dipolar energy. We haven't tested the orbital moments against measurements.", "The remaining notes are on the crystal's structure and ground state.", "r²SCAN can give a metal moments that are too large, or that the real one lacks, and can choose the wrong order."], "structure": {"cell": {"a": 3.108, "c": 6.288}, "sites": [["Ti", "2g", 0, 0, 0.2598], ["V", "1c", 0.5, 0.5, 0], ["Ru", "1d", 0.5, 0.5, 0.5]], "relaxed_in": "r²SCAN", "starting_structure": "a calculated one from the Alexandria database"}, "values": {"anisotropy_constant_MJ_per_m3": 0.17, "anisotropy_energy_meV_per_magnetic_atom": 0.064, "easy_axis": "c", "direction_is_clear_of_the_k_point_error": true, "orbital_moments_μB": {"spins along c": {"V": -0.023}, "spins along a": {"V": -0.021}}}, "ground_state": {"method": "r²SCAN", "program": "dft", "energy_above_hull_meV_per_atom": 0, "magnetic_order": "antiferromagnetic"}, "notes_on_the_results": {"notes": ["Spin–orbit coupling is added to the collinear state by second variation. In r²SCAN the spin moments within atomic spheres are V ±2.08 μB.", "The easy axis is c. Spins at right angles to it, along a, cost 0.064 meV per magnetic atom more, so K = 0.168 MJ/m³, to within about 0.004 from the k-points and how they are summed.", "In meV per magnetic atom, the energy along a less that along c is made of +0.041 from spin–orbit coupling in second variation with smearing, +0.001 from removing the smearing and +0.022 from the dipolar fields between the atoms (without a sample's shape). Half the change in each element's spin–orbit energy is Ti +0.005, V −0.004, Ru +0.039. That splits what two elements cause together equally between them, and would add up to the first part if second order were exact.", "Orbital moments are means over a site's atoms, projected on orthogonalised (Löwdin) atomic orbitals, in second variation, and positive where parallel to the atom's spin.", "The dipolar part is summed over the spin density of the run without spin–orbit coupling. It leaves out each atom's field on itself, taking an atom to be all the points that lie nearest to it.", "In its projected form, r²SCAN sees the spin density only along the direction that is being tested, so a tilt of the spins away from that direction has no exchange field.", "The finest k-mesh has 3,456 points. The directions' energies are summed on it by tetrahedra, which have no smearing but converge more slowly with the k-mesh. The density, the spin and orbital moments and the elements' shares have a Gaussian smearing of 0.1 eV. The PAW data and the cutoff, of 495 eV, are the defaults of the DFT code."]}, "run_times": {"this_property": ["r²SCAN single point (8 atoms, 432 k-points, spin-polarised): 18 s on 4 vCPUs (Intel Xeon).", "NumPy and SciPy, dipolar sum over the spin density: 3 s on 4 vCPUs (Intel Xeon).", "r²SCAN single point with force-theorem magnetic anisotropy, continued from the converged state (8 atoms, 432 k-points, 3,456-point k-mesh for the non-self-consistent bands, spin-polarised): 3.1 min on 4 vCPUs (Intel Xeon).", "Together these used 14 vCPU-minutes."]}}